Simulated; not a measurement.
{"formula": "LiPdF4", "space_group": "P2_1/c", "property": "altermagnetism and spin splitting", "method": {"name": "r²SCAN", "program": "dft", "known_error": "Its classing of a given order agreed with a second analysis for all 137 antiferromagnets in our tests, so it is as sure as the calculated order and structure."}, "notes": ["In the calculated order, spins are opposed in all of the Pd–Pd pairs at 3.75 Å and in none at 4.68 Å. The real crystal's pattern can be another.", "The remaining notes are on the crystal's structure and ground state.", "r²SCAN can choose the wrong magnetic order, or give one to a crystal that really has none."], "caution": "Some of these results are doubtful; see the notes after them.", "values": {"is_altermagnet": false, "largest_spin_moment_within_a_sphere_μB": 0.56, "best_other_order_less_best_altermagnet_meV_per_magnetic_atom": -0.4}, "structure": {"cell": {"a": 5.541, "b": 4.681, "c": 5.869, "beta": 113.98}, "sites": [["Li", "2a", 0, 0, 0], ["Pd", "2d", 0.5, 0, 0.5], ["F", "4e", 0.1637, 0.195, 0.3436], ["F", "4e", 0.3392, 0.7086, 0.6392]], "relaxed_in": "r²SCAN", "starting_structure": "a calculated one from the Open Quantum Materials Database"}, "ground_state": {"method": "r²SCAN", "program": "dft", "energy_above_hull_meV_per_atom": 15, "magnetic_order": "antiferromagnetic"}, "notes_on_the_results": {"notes": ["It isn't an altermagnet, since a translation takes one spin's atoms to the other's, which makes the two spins' bands the same at every k-point. Of the orders that were searched, the best altermagnet lies within 0.5 meV per Pd of it, which is too close to rank. That compares the best order of each sort on the structure and k-points of the search's rougher runs, and so leaves out what each gains by relaxing.", "The remaining notes are on the crystal's structure and ground state.", "Without a U, the gap in r²SCAN of a compound with moments on an open d shell can be several times too narrow."]}}